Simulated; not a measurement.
{"material": "A free film of α (corundum, R-3c) Al2O3 with (01-12) faces, 8 layers of cations thick, with its lattice free, bare", "series": ["A free film of α (corundum, R-3c) Al2O3 with (01-12) faces, 8 layers of cations thick, bare. What changes is the strain."], "method": "Plane-wave PAW DFT in VASP 6.6.1, with static nuclei and a 600 eV cutoff, on a neutral periodic film of Al16O24 with 14 Å of vacuum and a dipole correction. It was cut from the crystal's r²SCAN+rVV10 structure (indexed on a cell of 4.750, 4.750 and 12.963 Å at 90.0°, 90.0° and 120.0°), with a face of 4.750 × 5.118 Å at 90.0°. Energies are on a 3×3 k-mesh. Levels are on a 4×4 one with Γ, which can miss a band's edge, and so are HSE06's energies, as differences from r²SCAN+rVV10's. One-shot HSE06 is HSE06's energy and levels on r²SCAN+rVV10's orbitals, without self-consistency. There is no vibrational energy, substrate or electrode. It began as the film that was found at that lattice with the help of the learned potential PET-MAD, whose search is in its own record, and r²SCAN+rVV10 then relaxed its atoms and its face's cell, with steps from PET-MAD. Areas are those before that, and its bonds are compared with the crystal's with that strain undone. Every atom was free, with no symmetry. The other functionals' values are single points on that structure and on its crystal's. By our own marks, a film keeps its phase if at most a twentieth of its middle layers' bonds break, as few are new, and as vectors they lie within 0.35 Å of the crystal's on average. A bond that moves by over 1.2 Å counts as broken.", "known_errors": ["r²SCAN+rVV10's bare surface energies, as means over Wulff shapes, against 17 measured on oxides, nearly all by calorimetry on powders: 28% off on average (our mark is 25%), and 7 are too large in size; the changes between them are 79% off (mark 50%), and 37 of 49 go the right way. This missed our marks. The measurements disagree too: monoclinic ZrO2 has 3.45 J/m² by its heat of solution (Radha et al., 2009), and 1.93 by that of adsorbing water (Drazin and Castro, 2015).", "r²SCAN+rVV10's shifts of the outer atoms, against 18 from diffraction on TiO2, Al2O3, MgO and ZnO: 64% off on average (our mark is 40%), and 12 are too large in size; 16 of 18 have the right sign. This missed our marks.", "The crystals' ionisation energies in HSE06, one-shot or self-consistent, against 9 from photoemission on oxides and GaN: 7% off on average (our mark is 10%), and 3 are too large in size; the changes between them are 71% off (mark 50%), and 24 of 27 go the right way. This missed our marks.", "A search with twice the effort, from another seed, found a lower form, by over 0.02 J/m², in 0 of 40 bare films that keep their phase. The largest gain was 0.00 J/m², or 0% of their mean surface energy.", "The records give the forms so found, but a film with no such start may have missed as much.", "In PBEsol, Quantum ESPRESSO's energies for each area differ from VASP's by 1.1% on average, in 82 of our bare films.", "On average over the 27 of our bare Al2O3 films that had both, one-shot HSE06 differs from self-consistent HSE06 by 0.2% in the energy for each area, +0.06 eV (+0.8%) in the ionisation energy and -0.01 eV (-0.2%) in the gap."], "thickness_at_the_crystal's_density_nm": 1.39, "r²SCAN+rVV10_phase": "Of the 64 bonds that its middle has as cut, it has broken 0, and it has made 0 new. As vectors they lie 0.04 Å from the crystal's. The coordination there is 5.8. So it keeps its phase.", "energies": {"about": "The film's energy over that of its crystal, for the area of its two faces, so it's their mean.", "surface_energy_J_per_m2": {"r²SCAN+rVV10": 2.183, "r²SCAN": 1.952, "PBEsol": 1.837, "LDA": 2.024, "one-shot HSE06": 1.799, "spread_as_percent_of_the_main_value": 18}, "the_compound's_usual_phase": "α (corundum, R-3c)", "the_film's_energy_over_that_phase's_crystal_meV_per_cation": {"r²SCAN+rVV10": 414.1, "r²SCAN": 370.2, "PBEsol": 348.4, "LDA": 383.9, "one-shot HSE06": 341.2}}, "r²SCAN+rVV10_stress": {"principal_strains_percent": [0.08, -0.53], "energy_gained_by_freeing_the_lattice_meV_per_cation": 0.8}, "levels_eV": {"the_top's_vacuum_over_the_bottom's": {"r²SCAN+rVV10": 0.0, "r²SCAN": 0.0, "PBEsol": 0.0, "LDA": 0.0}, "about_the_edges": "Against the vacuum beside each face. The film's own edges are its last filled and first empty levels, wherever in the film they lie. The crystal's edges are those of the bulk, placed by the mean potential at the middle layers' cations, so they leave out surface states and confinement.", "the_film's_own_edges": {"r²SCAN+rVV10": {"top": {"ionisation_energy": 6.58, "electron_affinity": 1.73}, "bottom": {"ionisation_energy": 6.58, "electron_affinity": 1.73}, "gap": 4.84}, "one-shot HSE06": {"top": {"ionisation_energy": 7.47, "electron_affinity": 1.61}, "bottom": {"ionisation_energy": 7.47, "electron_affinity": 1.61}, "gap": 5.86}}, "the_crystal's_edges": {"r²SCAN+rVV10": {"top": {"ionisation_energy": 7.28, "electron_affinity": 0.09}, "bottom": {"ionisation_energy": 7.28, "electron_affinity": 0.09}, "gap": 7.19}, "one-shot HSE06": {"top": {"ionisation_energy": 8.09, "electron_affinity": -0.05}, "bottom": {"ionisation_energy": 8.09, "electron_affinity": -0.05}, "gap": 8.14}}}, "r²SCAN+rVV10_structure": {"about": "Coordinations are Hoppe's effective ones, with their weighted bond lengths. An anion's charge is Bader's, with its hydrogens'. A face's anions are those down to 1.2 Å under its outer layer of cations.", "space_group_within_0.05_A": "P2_1/c", "its_cut_leaves_two_like_faces": true, "the_crystal": {"coordination": 5.8, "bond_A": 1.899, "bader_charge_e": 2.52, "anions": ["6 O on 4 cations at 1.91 Å, -1.68 e"]}, "layers_of_cations_from_the_top": {"coordination": [4.8, 5.8, 5.8, 5.8, 5.8, 5.8, 5.8, 4.8], "bond_A": [1.85, 1.909, 1.89, 1.898, 1.898, 1.89, 1.909, 1.85], "bader_charge_e": [2.5, 2.51, 2.52, 2.52, 2.52, 2.52, 2.51, 2.5]}, "spacings_between_them_A": [1.281, 2.116, 1.408, 2.06, 1.408, 2.116, 1.281], "their_changes_from_the_crystal's_percent": [-9.4, 2.8, -0.5, 0.1, -0.5, 2.8, -9.4], "each_face's_anions_and_any_foreign_ones_inside": {"top": ["2 O on 3 cations at 1.84 Å, -1.65 e", "2 O on 4 cations at 1.92 Å, -1.68 e"], "bottom": ["2 O on 3 cations at 1.84 Å, -1.65 e", "2 O on 4 cations at 1.92 Å, -1.68 e"]}, "cell_A": [[4.754, 0.0, 0.0], [0.0, 5.09, 0.0], [0.0, 0.0, 26.5]], "fractional_positions": {"O": "0.1617 0.0877 0.7355; 0.3404 0.5877 0.7355; 0.6969 0.9738 0.7008; 0.8053 0.4738 0.7008; 0.3471 0.3368 0.6548; 0.1551 0.8368 0.6548; 0.6549 0.6768 0.6068; 0.8473 0.1768 0.6068; 0.3068 0.0455 0.5650; 0.1954 0.5455 0.5650; 0.8469 0.9140 0.5257; 0.6553 0.4140 0.5257; 0.1553 0.2456 0.4743; 0.3469 0.7456 0.4743; 0.8068 0.6141 0.4350; 0.6955 0.1142 0.4350; 0.1549 0.9829 0.3932; 0.3473 0.4829 0.3932; 0.6551 0.8229 0.3452; 0.8471 0.3229 0.3452; 0.1969 0.6858 0.2992; 0.3053 0.1858 0.2992; 0.8405 0.0719 0.2645; 0.6617 0.5719 0.2645", "Al": "0.4732 0.2614 0.7202; 0.0290 0.7614 0.7202; 0.5040 0.6924 0.6718; 0.9982 0.1924 0.6718; 0.5020 0.3269 0.5920; 0.0002 0.8269 0.5920; 0.0023 0.2632 0.5389; 0.4999 0.7632 0.5389; 0.9999 0.8965 0.4611; 0.5023 0.3965 0.4611; 0.5002 0.8328 0.4080; 0.0021 0.3328 0.4080; 0.0040 0.9673 0.3282; 0.4982 0.4673 0.3282; 0.5290 0.8982 0.2798; 0.9732 0.3982 0.2798"}}, "run_times": ["a crystal's r²SCAN+rVV10 relaxation in VASP, with steps from PET-MAD (10 atoms): 409 s on 8 vCPUs (AMD EPYC).", "a search of the faces with the learned potential PET-MAD, 3 runs (40 atoms): 87 to 265 s each on 16 vCPUs (AMD EPYC).", "a film's r²SCAN+rVV10 relaxation in VASP, with steps from PET-MAD, 2 runs (40 atoms): 362 to 369 s each on 16 vCPUs (AMD EPYC).", "relaxations with the learned potential PET-MAD, 2 runs (40 atoms): 17 to 22 s each on 8 vCPUs (AMD EPYC).", "a film's single points in VASP, in r²SCAN+rVV10, r²SCAN, PBEsol and the LDA, with Bader's charges by critic2 (40 atoms): 464 s on 16 vCPUs (Intel Xeon).", "a film's one-shot HSE06 single point in VASP, after one in r²SCAN+rVV10 (40 atoms): 567 s on 16 vCPUs (Intel Xeon).", "a crystal's single points in VASP, in r²SCAN+rVV10, r²SCAN, PBEsol and the LDA, with Bader's charges by critic2, 2 runs (10 atoms): 185 to 245 s each on 8 vCPUs (AMD EPYC, Intel Xeon).", "a crystal's one-shot HSE06 single point in VASP, after one in r²SCAN+rVV10 (10 atoms): 186 s on 16 vCPUs (AMD EPYC).", "a crystal's one-shot HSE06 single point in VASP, after one in r²SCAN+rVV10 (10 atoms): 212 s on 8 vCPUs (AMD EPYC)."]}